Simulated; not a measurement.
{"film": "hydrogenated amorphous silicon carbonitride (SiCN:H) with 21% H", "gas": "HF", "method": "Plane-wave PAW DFT in VASP 6.6.1, at Γ, in fixed periodic cells with one neutral molecule or atom of the gas. The learned potential PET-MAD-S 1.6, with D3, proposed the sites and paths, and chose the optimiser's steps. Any structure here was then relaxed on r²SCAN+rVV10's own forces, with a cutoff of 400 eV and VASP's standard PAW datasets for most non-metals. Those settings also gave the vibrations, and leave multiple bonds such as N₂'s about 1% too long. Energies are single points at those structures, with more accurate datasets and a cutoff of 600 eV, in r²SCAN+rVV10, rev-vdW-DF2, PBE0-D3(BJ) and r²SCAN. The last lacks long-range dispersion, and any of them may prefer another site or path than the first's. Spin is assumed to be absent. Energies have no zero-point or thermal term, unless they say so.", "cells": "The film is modelled by 5 periodic cells, with no surface, which were chosen from 12 for a low energy and a wide gap. Each was built from chosen groups, with no dangling bond, by Wooten, Winer and Weaire's bond switching on our own rough springs, at a chosen 2.35 g/cm³, so its chemistry is assumed, and a deposited film has more defects. The learned potential PET-MAD-S 1.6 then relaxed each, with or without a brief anneal, and kept whichever of 60 or more local disturbances lowered it, and r²SCAN+rVV10 relaxed it to zero stress. Relaxing them broke a few bonds in four of the five, so their gaps may be those of defects. This case tried 5 of them, with their atoms relaxed again in VASP.", "check_against_measurements": "This case has no verdict of its own. r²SCAN+rVV10's medians, with zero-point energy, were compared with measurements by marks that were set beforehand. For He, Ne, H₂, O₂, Ar and N₂ in plain, melt-quenched amorphous SiO₂ they're 0.07 eV from silica glass's heats of solution on average, and five bind too strongly. That passes the mark of 0.1 eV, but is 64% of their mean size, so it shows little more than that they're small. SiO₂ of ordinary density that was built by bond switching does the same.", "known_errors": "These are in r²SCAN+rVV10, with percentages of the values' mean size. A case's cells scatter by 0.12 eV (33%) on average, as a standard deviation, so a median of five is itself rough. In cells of 22 films, nearly all of light elements, eight k-points, relaxing at the final settings, or single points in a second code (our DFT code) each moved the value by at most 0.006 eV (under 2%) on average, as did eight copies of the cell with one molecule, in the learned potential. A harder search from another seed found a site more than 0.05 eV lower in 1 of 30 cells, by 0.38 eV (57% of that one).", "film_alone": {"atoms_in_a_cell": {"Si": 46, "N": 32, "C": 26, "H": 28}, "density_g_per_cm3": 2.45, "median_gap_at_Γ_eV": {"r²SCAN+rVV10": 1.91, "rev-vdW-DF2": 1.65, "PBE0-D3(BJ)": 3.42, "r²SCAN": 1.92}}, "definitions": "A cell's energy of solution is that of moving one molecule or atom from the vacuum to the lowest site found in that cell, and is negative where it binds. The gas has to stay whole, with no new covalent bond, though it may bind to a metal's ion, and H₂O, NH₃, HF and H₂ to any cation. The potential relaxed it from dozens of starts in each cell, and r²SCAN+rVV10 from the lowest few of those. A real film also has rare sites that cells so small lack, which could hold the first of a gas more tightly. The gas's vibrations are harmonic, with the film held. One whose force constant is negative or under 0.05 eV/Å² is listed as soft, and is raised to that wherever it's used. The film's strain energy is that of its atoms as they stand, with the gas taken away, minus the relaxed film's. Two of the film's atoms count as bonded up to 0.33 Å beyond their covalent radii's sum, but not a metal to a metal, Si or Ge, nor two cations that only share an edge. A bond is listed as broken or made only if their distance also changes by more than 0.5 Å.", "cells_with_a_value": 5, "doubts": ["Some of these results are doubtful; see the notes after them."], "free_gas_in_r²SCAN+rVV10": {"bonds_Å": [0.929], "wavenumbers_per_cm": [4100]}, "median_energy_of_solution_eV": {"r²SCAN+rVV10": -0.78, "rev-vdW-DF2": -0.72, "PBE0-D3(BJ)": -0.65, "r²SCAN": -0.6}, "methods_with_dispersion_agree": {"on_the_sign": true, "spread_eV": 0.13, "as_a_percent_of_r²SCAN+rVV10's": 17}, "r²SCAN+rVV10's_median_with_the_gas's_zero-point_energy_eV": -0.72, "by_cell": {"cell 1": {"energy_above_the_free_gas_eV": {"r²SCAN+rVV10": -0.79, "rev-vdW-DF2": -0.72, "PBE0-D3(BJ)": -0.65, "r²SCAN": -0.6}, "r²SCAN+rVV10": {"zero-point_energy_above_the_free_gas's_eV": 0.06, "gas's_wavenumbers_per_cm": [120, 180, 230, 980, 1020, 2580], "gas's_bonds_Å": [1.0], "nearest_contacts_Å": "H···N 1.62, F···H 2.00, H···H 2.37, H···H 2.38, F···H 2.42, F···H 2.49", "gas's_Bader_charge": -0.1, "from_its_centre_to_the_untouched_film's_nearest_atom_Å": 2.01, "film's_largest_move_Å": "H 0.29", "film's_strain_energy_eV": 0.13, "film's_bonds_changed": "none", "gas's_atoms_from_its_centre_Å": "F 0.02 0.05 -0.01; H -0.32 -0.87 0.20", "film's_atoms_within_4_Å_of_that_centre": "H -1.25 0.77 1.35; H 1.94 -0.04 1.45; H -1.57 -0.58 -1.79; H 2.03 0.53 -1.40; N -1.11 -2.26 0.45; H -2.55 -0.18 -0.21; H 0.88 2.37 0.94; N -1.98 0.54 2.02; C 1.32 -2.50 -1.12; C 2.62 -0.89 1.36; Si 2.74 -1.52 -0.34; N -1.40 -1.24 -2.55; Si -2.79 -1.59 0.09; C 2.81 -0.21 -1.63; H -2.61 1.12 -1.66; N 0.24 3.08 1.29; Si -0.11 -3.37 -0.49; H 2.30 2.38 -1.30; Si 1.98 -1.52 -2.61; Si -2.41 -0.94 2.72; Si -0.91 -3.08 1.99; Si -0.47 -0.41 -3.85; N -1.09 -1.91 3.23"}}, "cell 2": {"energy_above_the_free_gas_eV": {"r²SCAN+rVV10": -0.64, "rev-vdW-DF2": -0.54, "PBE0-D3(BJ)": -0.55, "r²SCAN": -0.46}, "r²SCAN+rVV10": {"zero-point_energy_above_the_free_gas's_eV": 0.06, "gas's_wavenumbers_per_cm": [90, 150, 260, 1010, 1130, 2380], "gas's_bonds_Å": [1.009], "nearest_contacts_Å": "H···N 1.53, H···Si 2.36, F···H 2.51, H···Si 2.65, F···Si 2.66, H···N 2.82", "gas's_Bader_charge": -0.12, "from_its_centre_to_the_untouched_film's_nearest_atom_Å": 2.47, "film's_largest_move_Å": "N 0.05", "film's_strain_energy_eV": 0.1, "film's_bonds_changed": "none", "gas's_atoms_from_its_centre_Å": "F 0.00 0.02 -0.05; H -0.06 -0.31 0.90", "film's_atoms_within_4_Å_of_that_centre": "N -0.59 -0.76 2.26; H 0.94 0.40 -2.34; Si 2.56 0.63 -0.47; N 1.94 2.03 0.50; N 2.71 -0.70 0.60; Si -2.21 -0.37 1.88; C 1.98 0.09 -2.19; Si 1.07 2.06 2.12; H -1.35 -1.46 -2.67; N -2.92 -1.48 0.70; C -2.73 1.43 1.54; Si -0.31 -2.48 2.42; C -0.49 -3.43 0.86; C 1.47 0.57 3.21; Si 2.84 -0.17 2.23; H -3.31 1.43 0.61; C 0.81 -3.16 -1.86; H -2.22 2.79 -1.32; Si -1.03 -2.86 -2.29; Si -2.27 -3.06 0.36; Si 1.15 -3.65 -0.09; Si 2.16 -1.84 -2.61; Si -0.05 -0.14 3.91"}}, "cell 3": {"energy_above_the_free_gas_eV": {"r²SCAN+rVV10": -0.78, "rev-vdW-DF2": -0.72, "PBE0-D3(BJ)": -0.71, "r²SCAN": -0.62}, "r²SCAN+rVV10": {"zero-point_energy_above_the_free_gas's_eV": 0.06, "gas's_wavenumbers_per_cm": [100, 110, 220, 980, 1070, 2600], "gas's_bonds_Å": [0.999], "nearest_contacts_Å": "H···N 1.60, H···H 1.86, H···H 2.19, H···H 2.32, H···H 2.56, H···Si 2.72", "gas's_Bader_charge": -0.1, "from_its_centre_to_the_untouched_film's_nearest_atom_Å": 2.22, "film's_largest_move_Å": "H 0.42", "film's_strain_energy_eV": 0.13, "film's_bonds_changed": "none", "gas's_atoms_from_its_centre_Å": "F -0.01 0.03 -0.04; H 0.25 -0.48 0.78", "film's_atoms_within_4_Å_of_that_centre": "H 0.64 -1.99 -0.76; H -1.41 0.81 1.74; N 0.96 -1.45 1.83; H -1.68 -1.95 -0.07; H 1.86 -1.19 1.38; H -0.39 2.64 0.75; N 0.78 -2.96 -0.47; H -1.91 0.15 -2.44; C -2.37 1.33 1.58; H -0.96 2.12 -2.15; H -0.21 2.09 2.44; Si -2.66 1.91 -0.19; Si 0.73 -3.12 1.25; N 2.05 2.35 1.78; Si 0.87 3.34 1.00; C -1.62 2.80 -1.59; H -0.88 -0.82 -3.50; C -1.71 -0.10 -3.49; Si 1.03 -1.20 3.58; Si -2.05 -3.37 0.10"}}, "cell 4": {"energy_above_the_free_gas_eV": {"r²SCAN+rVV10": -0.71, "rev-vdW-DF2": -0.66, "PBE0-D3(BJ)": -0.61, "r²SCAN": -0.55}, "r²SCAN+rVV10": {"zero-point_energy_above_the_free_gas's_eV": 0.06, "gas's_wavenumbers_per_cm": [80, 130, 200, 910, 980, 2780], "gas's_bonds_Å": [0.988], "nearest_contacts_Å": "H···N 1.64, H···H 2.15, F···H 2.26, F···H 2.30, H···Si 2.53, H···H 2.65", "gas's_Bader_charge": -0.1, "from_its_centre_to_the_untouched_film's_nearest_atom_Å": 2.26, "film's_largest_move_Å": "H 0.27", "film's_strain_energy_eV": 0.1, "film's_bonds_changed": "none", "gas's_atoms_from_its_centre_Å": "F 0.03 0.02 0.03; H -0.56 -0.47 -0.59", "film's_atoms_within_4_Å_of_that_centre": "H 0.35 -1.92 1.13; H 2.17 -0.51 0.70; H -1.95 -1.33 0.81; N -1.50 -1.17 -1.74; H -1.68 1.82 1.08; H 1.50 -2.11 -0.89; H 0.69 1.59 -2.44; N 2.92 -1.20 0.65; Si -2.24 0.35 -2.29; H 1.58 -1.36 -2.47; C 1.30 -2.28 -1.95; C 0.84 -2.57 1.87; H 2.68 0.35 -1.95; C -2.64 -2.11 0.47; N -1.76 2.01 -2.13; Si -0.50 -2.55 -2.23; C -2.41 2.61 0.86; Si -3.18 -1.67 -1.21; H 0.25 2.69 2.76; N -3.67 -0.01 -1.42; Si -0.33 2.42 -3.15"}}, "cell 5": {"energy_above_the_free_gas_eV": {"r²SCAN+rVV10": -0.95, "rev-vdW-DF2": -0.89, "PBE0-D3(BJ)": -0.84, "r²SCAN": -0.78}, "r²SCAN+rVV10": {"zero-point_energy_above_the_free_gas's_eV": 0.03, "gas's_wavenumbers_per_cm": [100, 120, 290, 1150, 1190, 1790], "gas's_bonds_Å": [1.046], "nearest_contacts_Å": "H···N 1.44, H···H 1.94, F···H 2.12, H···H 2.28, F···H 2.51, H···Si 2.54", "gas's_Bader_charge": -0.13, "from_its_centre_to_the_untouched_film's_nearest_atom_Å": 2.07, "film's_largest_move_Å": "H 0.10", "film's_strain_energy_eV": 0.1, "film's_bonds_changed": "none", "gas's_atoms_from_its_centre_Å": "F 0.01 0.02 -0.05; H -0.27 -0.44 0.85", "film's_atoms_within_4_Å_of_that_centre": "H -1.45 -0.18 -1.57; N -0.51 -1.14 2.08; H 1.96 0.10 -1.63; H -0.11 1.33 2.29; H -0.45 -0.40 2.78; H 2.69 0.52 0.93; C -1.95 -0.95 -2.19; Si -0.07 -3.07 -0.23; C 1.64 -2.61 0.62; Si 0.99 -2.09 2.31; Si -1.16 2.29 2.03; C -1.84 -2.73 0.42; C 2.92 -0.44 -1.68; Si 3.06 -1.53 -0.04; N 0.20 -2.87 -1.89; N 3.25 -0.31 1.17; N -2.68 1.31 1.82; Si -2.93 -1.84 -0.83; Si -0.51 -1.82 -3.03; Si -2.02 -2.01 2.16; N -0.15 3.46 1.05; H 0.60 -0.90 -3.52; H 2.63 2.54 -0.58; H -2.75 2.38 -0.83; N 2.84 2.57 0.41; H -2.59 -0.41 -2.90; H 1.90 -0.10 3.46"}}}, "notes_on_the_results": {"doubts": ["The gas broke up or bonded to the film in 190 of the learned potential's 904 relaxations to a site, and in r²SCAN+rVV10's runs at 4 of 18 sites. Those runs are left out. Many starts force it into tight places, so that share isn't a likelihood. Such a reaction could hold it more tightly, or carry it through in another form."]}, "run_times": ["r²SCAN+rVV10 relaxation and vibrations of the free gas, in VASP (2 atoms): 341 s on 16 vCPUs (Intel Xeon).", "single points in r²SCAN+rVV10, then rev-vdW-DF2, then r²SCAN, then PBE0-D3(BJ), in VASP, 14 runs (2 to 134 atoms): 238 to 1,603 s each on 16 vCPUs (AMD EPYC, Intel Xeon).", "r²SCAN+rVV10 relaxation of the film alone, in VASP, 6 runs (132 atoms): 229 to 448 s each on 16 vCPUs (AMD EPYC, Intel Xeon).", "the search for sites and paths with the learned potential PET-MAD-S 1.6, 5 runs (134 atoms): 1,683 to 8,644 s each on 16 vCPUs (AMD EPYC).", "r²SCAN+rVV10 relaxation of the gas at a site, in VASP, 18 runs (134 atoms): 156 to 1,174 s each on 16 vCPUs (AMD EPYC, Intel Xeon).", "r²SCAN+rVV10 search for the saddle at a top, in VASP, 24 runs (134 atoms): 361 to 7,331 s each on 16 vCPUs (AMD EPYC, Intel Xeon).", "r²SCAN+rVV10 relaxations from both sides of the highest top, in VASP, 3 runs (134 atoms): 643 to 1,825 s each on 16 vCPUs (AMD EPYC).", "single points in r²SCAN+rVV10, in VASP, 8 runs (132 atoms): 202 to 383 s each on 16 vCPUs (AMD EPYC, Intel Xeon).", "r²SCAN+rVV10 vibrations of the gas in the held film, in VASP, 8 runs (134 atoms): 542 to 1,193 s each on 16 vCPUs (AMD EPYC, Intel Xeon)."]}